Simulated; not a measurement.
{"stack_from_the_bottom_up": "Mo(110) | about 14 Å of melt-quenched MoO2 | Mo(110)", "subject": "The electrical resistance and the adhesion of a thin melt-quenched film between two conductors, as at the floor of a via in a chip's wiring.", "series": ["Films of melt-quenched MoO2 between two crystals of Mo(110) (what changes is the film's thickness)"], "method": {"structure": "Plane-wave PAW r²SCAN in our DFT code, at 0 K, with a smooth cutoff centred on 540 eV and no spin–orbit coupling. The slab has 213 atoms and 84 Å², with vacuum beyond it and a dipole correction. Its crystals share one plane lattice, at which each bulk was relaxed along the normal. Each lead's outer planes keep that bulk's spacing, and the upper ones move as one block. The rest was relaxed with 10 k-points in the plane and 0.2 eV of Gaussian smearing, with spin. The samples were first relaxed without spin.", "search": "The film's atoms were placed at random and heated to 3750 K between frozen leads, at a chosen density, on the learned potential PET-MAD-XS. It was cooled at once or within up to 7 ps (with every mass set to 40 u), and then briefly warmed to 700 K with the leads and its thickness free. Of 45 such quenches, PET-MAD picked the lowest that kept both leads whole and were nowhere much ordered, or else the least ordered. r²SCAN relaxed 3, which can order one further, and its lowest is given. So they're small samples of a very fast quench, chosen against order, and neither the film's lowest form nor a deposited film.", "resistance": "Landauer transmission at zero bias between two semi-infinite perfect crystals, from plane-wave PAW DFT in our DFT code, in r²SCAN, PBEsol and LDA, all on one structure. The junction's potential comes from a slab of 333 atoms, with about 15 Å or more of each crystal, k-points that span 38 Å or more, a Gaussian smearing of 0.1 eV and no search for lower electronic states. Each crystal's potential comes from a bulk run of its own. The plane waves fade out smoothly around 540 eV in r²SCAN, 510 eV in PBEsol and 540 eV in LDA. The conductance per area, G, is averaged over the electrons' energies at 300 K, with the atoms at rest, and is summed over 490 inequivalent k-points in r²SCAN, which the program refined. With G₁ and G₂ the perfect crystals' ballistic conductances, the specific resistance is 1/G − (1/G₁ + 1/G₂)/2, a formula that takes the arriving electrons' directions to be randomised. G is both spins' sum, as if they mixed freely in the crystals. 1 fΩ m² is 10⁻¹⁵ Ω m².", "adhesion": "The stack is parted at the weakest rigid cut that was found, which may run through the film, along one of its faces or just inside a lead. The rigid work of separation leaves each half's atoms as they were. The potentials ranked 70 partings, and r²SCAN their best. The relaxed work is the same cut's, and is lowered by any energy that the quenched film frees by rearranging, so that cut or another may relax to much less. The whole film is also parted rigidly from each lead, which strips off any of its light atoms that have bonded to that lead, and can leave one with no neighbour. Each half keeps the stack's plane lattice, and for the relaxed work was shaken and relaxed by r²SCAN, with no search for reconstructions. The energies are single points with 22 k-points and 0.15 eV of smearing, extrapolated to none, each with a search for lower electronic states, which tries other magnetic orders in r²SCAN only. PBEsol and RPBE use r²SCAN's structures, scaled evenly to their own mean volume of the two leads."}, "checks_and_errors": {"resistance": "This method missed its lab check. On sharp joins of 27 pairs of elemental metals, the main method differed from the resistances measured in cold, mostly sputtered multilayers by a factor of 1.8 on average, with 16 too high, and several off by over threefold. A magnet counted by a quarter of the sum of its two spins' resistances. Without the 4 pairs that mix most in those samples the mean factor was 1.6. Where two pairs' measurements differ by over 75%, it ordered them rightly 83% of the time. Through a layer of h-BN it was many orders of magnitude under the one measurement, whose transferred sheet may not have been in clean contact. We found no usable measurement for a conducting liner, a residue or a compound's join. As a second code, SIESTA with TBtrans repeated 88 of our smaller junctions in PBEsol, on the same structures and by the same formula. Of those, 53 had a liner or residue, and 81 were drawn at random. It gave no result on 2 more. It hadn't finished 2 more. Our DFT code's whole resistance differed from SIESTA's by a median 1.9%, and by at most 17%.", "adhesion": "Works of adhesion missed our lab check, on 12 similar pairs, nearly all with Cu. Clean cells at 0 K differed from the measurements, most of which were made hot, by 99% of their size on average (10 too high).", "our_tests_of_these_stacks": "In 12 stacks without a quenched film, longer leads with refined k-points moved the resistance by under 4%, but by 9% through graphene, and in eight denser k-points moved the work by under 1%. The other samples show how much the arrangement matters. No wider repeat or slower quench was tried.", "limits": "Each sample is one small periodic patch, whose atoms are at rest. Semilocal functionals can make an oxide or a nitride conduct too well."}, "layers_in_r²SCAN": {"lower Mo": {"crystal": "bcc", "surface_cells": 12, "principal_strains_in_the_plane_percent": [0.0, 0.0], "strain_along_the_normal_percent": 0.0}, "MoO2": {"atoms": {"Mo": 31, "O": 62}, "atoms_per_nm2": 110.4, "range_of_their_heights_A": 13.03}, "upper Mo": {"crystal": "bcc", "surface_cells": 12, "principal_strains_in_the_plane_percent": [0.0, 0.0], "strain_along_the_normal_percent": 0.0, "least_angle_between_its_closest_rows_and_those_of_the_crystal_below_deg": 0}}, "resistance": {"by_method": {"r²SCAN": {"specific_resistance_fOhm_m2": 57.0, "conductance_per_fOhm_m2": 0.01727, "perfect_crystal's_ballistic_conductance_per_fOhm_m2": 1.16, "percent_of_channels_reflected": 98.5, "specific_resistance_by_spin_fOhm_m2": {"up": 81.2, "down": 183}, "program's_estimate_of_the_k_sum's_error_in_the_conductance_percent": 0.9}, "PBEsol": {"specific_resistance_fOhm_m2": 12.9, "conductance_per_fOhm_m2": 0.07254, "perfect_crystal's_ballistic_conductance_per_fOhm_m2": 1.2, "percent_of_channels_reflected": 93.9, "specific_resistance_by_spin_fOhm_m2": {"up": 21.0, "down": 33.3}, "change_in_the_resistance_on_every_other_k_point_percent": -0.2}, "LDA": {"specific_resistance_fOhm_m2": 12.2, "conductance_per_fOhm_m2": 0.07692, "perfect_crystal's_ballistic_conductance_per_fOhm_m2": 1.21, "percent_of_channels_reflected": 93.6, "specific_resistance_by_spin_fOhm_m2": {"up": 33.3, "down": 19.0}, "change_in_the_resistance_on_every_other_k_point_percent": 1.7}}, "range_across_methods_as_percent_of_their_mean": 163.8, "what_it_adds_to_a_via_of_10_by_10_nm_in_r²SCAN_ohm": 570, "spin": "r²SCAN's resistance is with spin, and with moments of up to 2.1 μB at or near the film. Without spin the same structure has 12.1 fΩ m² (79% less). PBEsol and LDA kept moments too, so the value without spin needn't be the truer one.", "r²SCAN_without_spin": {"specific_resistance_fOhm_m2": 12.1, "conductance_per_fOhm_m2": 0.07722, "perfect_crystal's_ballistic_conductance_per_fOhm_m2": 1.16, "percent_of_channels_reflected": 93.3, "change_in_the_resistance_on_every_other_k_point_percent": -0.3}}, "adhesion": {"the weakest cut": {"rigid_work_of_separation_J_m2": {"r²SCAN": 2.73, "PBEsol": 2.61, "RPBE": 1.86}, "relaxed_work_of_separation_J_m2": {"r²SCAN": 1.34, "PBEsol": 1.21, "RPBE": 0.6}, "where": "The cut leaves 10 O of the film below it and 52 O + 31 Mo above.", "work_functions_of_the_relaxed_faces_in_r²SCAN_eV": {"lower half": 6.17, "upper half": 4.9}}, "lower Mo | MoO2": {"rigid_work_of_parting_the_whole_film_from_that_lead_J_m2": {"r²SCAN": 10.99, "PBEsol": 11.15, "RPBE": 9.41}}, "MoO2 | upper Mo": {"rigid_work_of_parting_the_whole_film_from_that_lead_J_m2": {"r²SCAN": 6.97, "PBEsol": 7.02, "RPBE": 5.74}}}, "other_samples": [{"r²SCAN_energy_over_the_given_form_J_m2": 0.248, "r²SCAN_specific_resistance_fOhm_m2": 36.7, "r²SCAN_rigid_work_of_separation_J_m2": 2.06, "r²SCAN_relaxed_work_of_separation_J_m2": 0.87, "notes": ["The film is disordered, apart from any layering.", "The cut leaves 7 O of the film below it and 55 O + 31 Mo above.", "As the halves relaxed, 8 of the film's 93 atoms moved by over 0.5 Å, and the furthest went 1.9 Å."]}, {"r²SCAN_energy_over_the_given_form_J_m2": 0.343, "r²SCAN_specific_resistance_fOhm_m2": 60.0, "r²SCAN_rigid_work_of_separation_J_m2": 2.78, "r²SCAN_relaxed_work_of_separation_J_m2": 1.63, "notes": ["The film is disordered, apart from any layering.", "The cut leaves 28 O + 13 Mo of the film below it and 34 O + 18 Mo above.", "As the halves relaxed, 12 of the film's 93 atoms moved by over 0.5 Å, and the furthest went 1.3 Å."]}], "bonds_and_charges_in_r²SCAN": {"MoO2": {"its_atoms": {"O": {"atoms": 62, "mean_bader_charge_e": -1.13, "mean_hirshfeld_moment_muB": -0.01}, "Mo": {"atoms": 31, "mean_bader_charge_e": 1.76, "mean_hirshfeld_moment_muB": -0.18}}, "their_neighbours": {"O-O": {"shortest_A": 2.39}, "O-Mo": {"shortest_A": 1.81, "within_2.53_A": {"for_each_atom": 3.3, "mean_A": 2.07}}, "Mo-O": {"shortest_A": 1.81, "within_2.53_A": {"for_each_atom": 4.8, "mean_A": 2.06}}, "Mo-Mo": {"shortest_A": 2.23, "within_3.48_A": {"for_each_atom": 4.3, "mean_A": 2.93}}}, "the_leads'_atoms_that_it_touches_beyond_that_range": {"Mo": {"atoms": 24, "mean_bader_charge_e": 0.61, "mean_hirshfeld_moment_muB": 0.0}}}, "the leads' deeper relaxed planes": {"lower Mo": {"Mo": {"atoms": 24, "mean_bader_charge_e": 0.03, "mean_hirshfeld_moment_muB": 0.0}}, "upper Mo": {"Mo": {"atoms": 24, "mean_bader_charge_e": 0.03, "mean_hirshfeld_moment_muB": 0.0}}}, "net_bader_charge_e_per_nm2": {"lower Mo": 11.4, "MoO2": -18.3, "upper Mo": 6.9}}, "notes": ["The film is disordered, apart from any layering: in its most ordered slice of 16 heavy atoms, the strongest Bragg peak off the normal has 0.75 of a lattice's amplitude, against 0.71 for random places.", "Of its 62 O atoms, the lower lead bonds to 11 and the upper to 8.", "As the halves relaxed, 8 of the film's 93 atoms moved by over 0.5 Å, and the furthest went 1.5 Å.", "In PBEsol and LDA: some or all of the moments that the run started with faded.", "The largest moment between the leads is 2.1 μB in r²SCAN, 1.8 μB in PBEsol and 1.5 μB in LDA.", "r²SCAN found moments of up to 2.1 μB in the stack, 2.1 μB in the upper half and 2.1 μB in the rigid upper half, counting the slab's far faces.", "PBEsol found moments of up to 1.7 μB in the stack, 1.7 μB in the upper half and 1.7 μB in the rigid upper half, counting the slab's far faces.", "RPBE found moments of up to 2.0 μB in the stack, 1.9 μB in the upper half and 2.0 μB in the rigid upper half, counting the slab's far faces."], "structure": {"about": "The relaxed slab. Its first 24 atoms and its next 24 are perfect crystal, which the lower and the upper lead continue.", "cell_A": [[8.9118, 0.0, 0.0], [-4.4559, 9.4524, 0.0], [0.0, 0.0, 47.0]], "atoms_A": [["Mo", 4.456, 3.151, 8.728], ["Mo", 6.684, 1.575, 8.728], ["Mo", 0.0, 0.0, 8.728], ["Mo", -2.228, 7.877, 8.728], ["Mo", 0.0, 6.302, 8.728], ["Mo", 2.228, 4.726, 8.728], ["Mo", 2.228, 1.575, 8.728], ["Mo", 4.456, 0.0, 8.728], ["Mo", 2.228, 7.877, 8.728], ["Mo", 4.456, 6.302, 8.728], ["Mo", -2.228, 4.726, 8.728], ["Mo", 0.0, 3.151, 8.728], ["Mo", 4.456, 1.575, 6.5], ["Mo", 6.684, 0.0, 6.5], ["Mo", 4.456, 7.877, 6.5], ["Mo", -2.228, 6.302, 6.5], ["Mo", 0.0, 4.726, 6.5], ["Mo", 2.228, 3.151, 6.5], ["Mo", 2.228, 0.0, 6.5], ["Mo", 0.0, 7.877, 6.5], ["Mo", 2.228, 6.302, 6.5], ["Mo", 4.456, 4.726, 6.5], ["Mo", 6.684, 3.151, 6.5], ["Mo", 0.0, 1.575, 6.5], ["Mo", 0.317, 1.508, 37.391], ["Mo", 7.001, 3.083, 37.391], ["Mo", 4.773, 4.659, 37.391], ["Mo", 2.545, 6.234, 37.391], ["Mo", 0.317, 7.809, 37.391], ["Mo", -1.911, 9.385, 37.391], ["Mo", 2.545, 3.083, 37.391], ["Mo", 0.317, 4.659, 37.391], ["Mo", -1.911, 6.234, 37.391], ["Mo", 4.773, 7.809, 37.391], ["Mo", 2.545, 9.385, 37.391], ["Mo", 4.773, 1.508, 37.391], ["Mo", -4.139, 9.385, 39.619], ["Mo", 7.001, 1.508, 39.619], ["Mo", 4.773, 3.083, 39.619], ["Mo", 2.545, 4.659, 39.619], ["Mo", 0.317, 6.234, 39.619], ["Mo", -1.911, 7.809, 39.619], ["Mo", 2.545, 1.508, 39.619], ["Mo", 0.317, 3.083, 39.619], ["Mo", -1.911, 4.659, 39.619], ["Mo", 4.773, 6.234, 39.619], ["Mo", 2.545, 7.809, 39.619], ["Mo", 0.317, 9.385, 39.619], ["Mo", 4.344, 7.915, 15.532], ["Mo", -2.357, 6.277, 15.506], ["Mo", -0.132, 4.709, 15.373], ["Mo", 2.13, 3.075, 15.406], ["Mo", 4.362, 1.56, 15.325], ["Mo", 2.09, 9.434, 15.387], ["Mo", 2.115, 6.424, 15.334], ["Mo", 4.371, 4.769, 15.366], ["Mo", 6.463, 3.142, 15.447], ["Mo", -0.124, 1.575, 15.488], ["Mo", -2.416, 9.377, 15.505], ["Mo", -0.132, 7.812, 15.42], ["Mo", 4.438, 6.293, 13.229], ["Mo", 6.656, 4.721, 13.181], ["Mo", -0.042, 3.148, 13.204], ["Mo", 2.182, 1.571, 13.2], ["Mo", 4.404, 0.013, 13.199], ["Mo", 2.214, 7.884, 13.164], ["Mo", 2.196, 4.728, 13.195], ["Mo", 4.41, 3.159, 13.162], ["Mo", 6.668, 1.594, 13.18], ["Mo", 8.883, -0.003, 13.218], ["Mo", -2.272, 7.874, 13.234], ["Mo", -0.042, 6.311, 13.176], ["Mo", 4.457, 4.722, 10.955], ["Mo", 6.684, 3.146, 10.943], ["Mo", 0.002, 1.576, 10.95], ["Mo", 2.229, -0.007, 10.966], ["Mo", -0.008, 7.866, 10.945], ["Mo", 2.237, 6.307, 10.953], ["Mo", 2.219, 3.146, 10.948], ["Mo", 4.455, 1.575, 10.954], ["Mo", 6.683, 0.004, 10.95], ["Mo", 4.461, 7.88, 10.952], ["Mo", -2.24, 6.299, 10.952], ["Mo", 0.009, 4.72, 10.96], ["Mo", 0.367, 6.198, 30.668], ["Mo", -1.827, 7.843, 30.81], ["Mo", -4.015, 9.347, 30.429], ["Mo", 7.032, 1.461, 30.673], ["Mo", 4.971, 3.1, 30.752], ["Mo", 2.757, 4.648, 30.629], ["Mo", 2.6, 7.791, 30.534], ["Mo", 0.305, 9.325, 30.563], ["Mo", 2.632, 1.509, 30.764], ["Mo", 0.334, 3.064, 30.741], ["Mo", -1.876, 4.64, 30.817], ["Mo", 4.806, 6.274, 30.858], ["Mo", 0.361, 4.663, 32.929], ["Mo", -1.88, 6.223, 32.992], ["Mo", 4.76, 7.822, 32.904], ["Mo", 2.568, 9.395, 32.853], ["Mo", 4.792, 1.493, 32.923], ["Mo", 2.572, 3.08, 32.931], ["Mo", 2.527, 6.239, 32.935], ["Mo", 0.362, 7.814, 32.921], ["Mo", -1.909, 9.375, 32.937], ["Mo", 0.335, 1.492, 32.909], ["Mo", 7.036, 3.068, 32.978], ["Mo", 4.782, 4.657, 32.944], ["Mo", 0.326, 3.081, 35.175], ["Mo", -1.911, 4.657, 35.165], ["Mo", 4.768, 6.241, 35.17], ["Mo", 2.555, 7.809, 35.163], ["Mo", 0.328, 9.376, 35.144], ["Mo", 2.548, 1.504, 35.161], ["Mo", 2.552, 4.661, 35.16], ["Mo", 0.32, 6.236, 35.17], ["Mo", -1.918, 7.814, 35.17], ["Mo", -4.153, 9.394, 35.156], ["Mo", 6.995, 1.5, 35.161], ["Mo", 4.768, 3.076, 35.173], ["O", 2.14, 8.563, 24.102], ["O", 0.06, 8.337, 20.938], ["Mo", -1.052, 7.454, 22.282], ["O", 7.11, 2.042, 24.466], ["O", 2.212, 7.017, 21.817], ["O", 6.425, -0.007, 29.311], ["Mo", -3.131, 8.593, 20.487], ["O", -0.667, 5.396, 18.935], ["O", 1.928, 6.14, 29.364], ["Mo", 5.467, 6.461, 22.086], ["Mo", 1.874, -0.004, 22.879], ["O", 7.138, 1.535, 16.735], ["O", 1.63, 8.268, 26.773], ["O", 7.904, 0.701, 26.825], ["Mo", 1.998, 8.409, 20.315], ["Mo", 1.981, 5.522, 18.259], ["Mo", 3.436, 1.334, 18.638], ["O", 7.146, 3.092, 27.291], ["O", 2.356, 4.428, 27.459], ["O", -1.734, 4.659, 16.584], ["O", 0.436, 0.091, 24.294], ["Mo", 0.361, 8.617, 25.205], ["Mo", 5.215, 6.396, 19.249], ["O", 2.008, 2.45, 18.962], ["O", 1.371, 4.647, 23.305], ["Mo", 1.465, 3.046, 22.067], ["O", 4.977, 6.307, 16.821], ["O", 5.297, 4.436, 25.027], ["O", -3.756, 8.903, 28.393], ["O", -0.229, 2.062, 22.554], ["O", 6.318, 3.238, 21.309], ["O", 0.762, 2.653, 25.459], ["Mo", -1.581, 4.821, 20.521], ["O", 2.775, 4.709, 16.592], ["Mo", -1.861, 9.259, 28.502], ["O", 3.475, 5.228, 19.335], ["O", 4.004, 8.15, 19.512], ["Mo", -0.186, 3.356, 24.012], ["O", 0.539, 3.211, 16.732], ["Mo", 5.869, 4.22, 28.297], ["O", -0.327, 1.682, 29.353], ["Mo", 7.58, 0.136, 18.278], ["O", -2.779, 6.034, 29.358], ["Mo", 3.456, 4.09, 25.87], ["O", 2.247, 5.91, 25.387], ["O", -1.678, 9.116, 19.169], ["O", 4.905, -0.008, 16.51], ["O", -0.337, 4.604, 29.521], ["O", 4.632, 1.157, 25.657], ["O", 2.412, 1.906, 23.548], ["O", -1.669, 7.814, 16.704], ["Mo", 7.74, 0.501, 23.516], ["O", 4.094, 7.093, 26.769], ["Mo", 5.296, 6.349, 25.396], ["O", 4.657, 2.255, 19.757], ["O", 2.913, 1.563, 16.749], ["Mo", 6.436, 1.5, 20.152], ["O", -0.788, 9.097, 23.444], ["O", 0.313, 4.021, 20.769], ["O", 2.093, 1.546, 27.229], ["Mo", 3.708, 3.141, 28.249], ["O", 3.965, 1.221, 29.102], ["Mo", 4.7, 4.391, 20.716], ["O", -2.433, 7.184, 24.098], ["O", 5.981, 4.502, 19.155], ["O", -0.831, 1.856, 19.314], ["O", -2.435, 5.858, 26.999], ["O", 1.795, 1.081, 21.307], ["O", -1.166, 8.345, 26.7], ["Mo", 0.685, 3.78, 18.748], ["O", 0.241, 6.929, 23.986], ["O", 6.841, 0.434, 21.736], ["O", 0.622, 6.205, 16.66], ["O", 0.166, 6.124, 27.176], ["Mo", -1.106, 6.515, 25.565], ["Mo", -1.23, 6.951, 28.398], ["Mo", 2.082, 6.416, 27.286], ["O", 3.156, 3.783, 21.641], ["O", -1.673, 5.491, 22.388], ["O", 5.652, 0.161, 18.885], ["O", 0.447, 0.072, 16.871], ["Mo", 2.139, 6.368, 23.506], ["Mo", 5.718, 2.764, 26.048], ["Mo", 2.819, 1.974, 25.423], ["Mo", -0.931, 7.236, 19.521], ["O", 4.665, 8.408, 22.154], ["O", -0.972, 4.739, 24.927], ["O", 1.163, 6.994, 19.181], ["Mo", 0.083, 2.159, 27.344], ["O", 2.772, 8.017, 16.836], ["Mo", 3.315, 8.56, 27.895], ["O", 4.092, 6.337, 23.637], ["O", 1.967, 3.035, 29.539]]}, "run_times": ["r²SCAN relaxation of a bulk crystal, in our DFT code (1 atoms): 4 s on 8 vCPUs (AMD EPYC).", "r²SCAN relaxation of the bulk crystals on their common plane lattice, in our DFT code (1 atoms): 13 s on 8 vCPUs (AMD EPYC).", "melting and quenching of the film with the learned potentials PET-MAD-XS and PET-MAD (213 atoms): 1,449 s on 16 vCPUs (Intel Xeon).", "r²SCAN relaxation of the stack, in our DFT code, 6 runs (213 atoms): 113 to 559 s each on one H200.", "r²SCAN single point, in our DFT code, 30 runs (60 to 213 atoms): 45 to 1,029 s each on one H200.", "search for the weakest rigid cut with the learned potentials PET-MAD-XS and PET-MAD, 3 runs (213 atoms): 153 to 290 s each on 16 vCPUs (AMD EPYC, Intel Xeon).", "r²SCAN relaxation of one of the parted halves, in our DFT code, 10 runs (67 to 146 atoms): 14 to 78 s each on one H200.", "PBEsol relaxation of a bulk crystal, in our DFT code (1 atoms): 7 s on 8 vCPUs (AMD EPYC).", "PBEsol single point, in our DFT code, 9 runs (60 to 213 atoms): 25 to 156 s each on one H200.", "RPBE relaxation of a bulk crystal, in our DFT code (1 atoms): 6 s on 8 vCPUs (AMD EPYC).", "RPBE single point, in our DFT code, 9 runs (60 to 213 atoms): 25 to 115 s each on one H200.", "r²SCAN transmission in our DFT code, 5 runs (333 atoms): 445 to 1,527 s each on one H200.", "PBEsol transmission in our DFT code (333 atoms): 381 s on one H200.", "LDA transmission in our DFT code (333 atoms): 417 s on one H200.", "r²SCAN transmission in our DFT code (333 atoms): 201 s on one H100."]}